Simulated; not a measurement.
{"formula": "ErCd3", "space_group": "Cmcm", "property": "optical response and colour of a metal", "method": {"name": "r²SCAN", "program": "our DFT code", "known_error": "In our tests on 21 metals, its reflectance near 633 nm missed the measured one by 4 percentage points in the median, but by 19 to 28 in copper, TiN and AuAl₂, and in an earlier test by 38 in VN."}, "notes": ["The spectrum is that of independent particles, without local fields or spin–orbit coupling. The free electrons' damping isn't calculated, but taken as 0.1 eV. The transitions between bands are smeared by 0.1 eV, and their lifetimes, which would smooth peaks and dips, are left out.", "A reflectance is a flat surface's at normal incidence, and the colour is that of its mirror reflection in daylight. They and ε are means over polarisations. The film is free-standing and has that mean ε, and the sunlight is AM1.5G. The sphere is far smaller than the wavelength, and a value for a range is a mean over photon energy.", "The 4f electrons of Er are held in the core, so every transition from or to them is missing.", "The lowest plasmon is taken as the first energy at which ε₁ rises through zero with an ε₂ under 2, or under 5 if that zero is sharp. The strongest peak of energy loss can lie far higher. Over 8 eV ε₁ often grazes zero, so the plasmon can be many eV wide, and another zero could have counted. Its energy hasn't been tested against measurement.", "The remaining notes are on the crystal's structure and ground state.", "Er is calculated as trivalent, with its 4f electrons held in the core, so their moment and levels are left out. Its PAW file is pslibrary's, regenerated with an added f projector that was set by agreement with VASP."], "caution": "The crystal's structure or ground state is in some doubt; see the notes after the results.", "values": {"unscreened_plasma_energy_of_free_electrons_eV": 4.87, "least_unscreened_plasma_energy_over_polarisations_eV": 4.08, "polarisation_of_plasmon_and_onset": "along c", "lowest_plasmon_eV": 10.59, "interband_onset_eV": null, "reflectance_percent": {"450 nm": 54, "550 nm": 59, "633 nm": 61, "650 nm": 62}, "permittivity_at_633_nm": {"ε1": -8.1, "ε2": 16}, "interband_ε2": {"0.5 eV": 62, "0.75 eV": 46, "1 eV": 32, "1.25 eV": 30, "1.5 eV": 24, "2 eV": 15, "3 eV": 12, "5 eV": 5.6}, "plasmonic_quality_−ε1/ε2_at_633_nm": 0.5, "colour_CIELAB": {"L*": 81, "a*": 0, "b*": 4, "C*": 4}, "sunlight_absorbed_by_an_opaque_piece_percent": 36, "daylight_through_a_10_nm_film_percent": 28, "width_of_hyperbolic_range_eV": 0.0, "absorption_of_a_small_sphere_in_water_um2_per_um3": {"400 to 700 nm": 19, "700 to 1350 nm": 5.1}, "mean_interband_ε2_from_800_to_2500_nm": 37}, "structure": {"cell": {"a": 7.085, "b": 10.733, "c": 4.796}, "sites": [["Er", "4c", 0, 0.1338, 0.25], ["Cd", "4c", 0, 0.6763, 0.25], ["Cd", "8g", 0.215, 0.4053, 0.25]], "relaxed_in": "r²SCAN", "starting_structure": "a calculated one from the Materials Project"}, "ground_state": {"method": "r²SCAN", "program": "our DFT code", "energy_above_hull_meV_per_atom": 0, "magnetic_order_without_4f_moments": "none"}, "notes_on_the_results": {"notes": ["The free electrons' plasma energy is 4.87 eV (4.1 along a, 4.8 along b and 5.6 along c). The plasmon is given for light polarised along c, where the crystal conducts best. That polarisation's ε₁ first rises through zero at 1.98 eV, but with an ε₂ of 14 that is too damped to count as a plasmon. The lowest zero that is sharp, or has little loss, is the plasmon at 10.59 eV.", "For light polarised along c, the ε₂ of the transitions between bands is already over 1 at 0.3 eV, the lowest energy that is looked at, so no onset is given. A clear window, in which it stays under 1 just above the plasmon, is looked for only where the plasmon lies under 5 eV.", "At 633 nm, by axis, ε is −8.8 + 17i along a, −15 + 17i along b and −0.77 + 14i along c. Depending on the polarisation, it reflects 63% along a, 71% along b and 49% along c, a contrast of 22 points.", "The absorption of a small sphere of it in water has no strong, clear peak between 0.5 and 5 eV, but rises to 95 μm² per μm³ by 5 eV. The sphere's plasmon needs ε₁ near −3.5 and a small ε₂.", "From 1.99 eV to 2.34 eV, ε₁ is negative for one polarisation and positive for another. But to count as hyperbolic it has to be larger in size than ε₂ in both, and no such range is 0.05 eV wide. Within that stretch it comes nearest at 2.12 eV, where ε is −6.8 + 15i along a, −12 + 12i along b and 4.2 + 17i along c.", "The remaining notes are on the crystal's structure and ground state.", "Learned potentials relaxed some other structures of this formula and put them higher, and DFT didn't calculate them, so one may still be lower."]}, "run_times": {"this_property": ["Our DFT code, r²SCAN single point with independent-particle optics (8 atoms, 336 k-points, 62 empty bands): 27 min on 4 vCPUs (AMD EPYC)."]}}